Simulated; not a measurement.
{"formula": "La2YMgN", "space_group": "P4/mmm", "property": "optical response and colour of a metal", "method": {"name": "r²SCAN+rVV10", "program": "dft", "known_error": "In our tests on 21 metals, its reflectance near 633 nm missed the measured one by 4 percentage points in the median, but by 19 to 28 in copper, TiN and AuAl₂, and in an earlier test by 38 in VN."}, "notes": ["The spectrum is that of independent particles, without local fields or spin–orbit coupling. The free electrons' damping isn't calculated, but taken as 0.1 eV. The transitions between bands are smeared by 0.1 eV, and their lifetimes, which would smooth peaks and dips, are left out.", "A reflectance is a flat surface's at normal incidence, and the colour is that of its mirror reflection in daylight. They and ε are means over polarisations. The film is free-standing and has that mean ε, and the sunlight is AM1.5G. The sphere is far smaller than the wavelength, and a value for a range is a mean over photon energy.", "r²SCAN+rVV10 misplaces the f levels of La, so the transitions from or to them are unreliable.", "The lowest plasmon is taken as the first energy at which ε₁ rises through zero with an ε₂ under 2, or under 5 if that zero is sharp. The strongest peak of energy loss can lie far higher. Over 8 eV ε₁ often grazes zero, so the plasmon can be many eV wide, and another zero could have counted. Its energy hasn't been tested against measurement."], "values": {"unscreened_plasma_energy_of_free_electrons_eV": 3.46, "least_unscreened_plasma_energy_over_polarisations_eV": 3.13, "polarisation_of_plasmon_and_onset": "across c", "lowest_plasmon_eV": 10.94, "interband_onset_eV": null, "reflectance_percent": {"450 nm": 50, "550 nm": 56, "633 nm": 55, "650 nm": 55}, "permittivity_at_633_nm": {"ε1": -1.9, "ε2": 18}, "interband_ε2": {"0.5 eV": 43, "0.75 eV": 27, "1 eV": 17, "1.25 eV": 14, "1.5 eV": 15, "2 eV": 18, "3 eV": 6.8, "5 eV": 4.6}, "plasmonic_quality_−ε1/ε2_at_633_nm": 0.11, "colour_CIELAB": {"L*": 79, "a*": -1, "b*": 5, "C*": 5}, "sunlight_absorbed_by_an_opaque_piece_percent": 47, "daylight_through_a_10_nm_film_percent": 30, "width_of_hyperbolic_range_eV": 0.0, "absorption_of_a_small_sphere_in_water_um2_per_um3": {"400 to 700 nm": 25, "700 to 1350 nm": 7.6}, "mean_interband_ε2_from_800_to_2500_nm": 21}, "structure": {"cell": {"a": 5.226, "c": 4.77}, "sites": [["La", "2e", 0, 0.5, 0.5], ["Y", "1a", 0, 0, 0], ["Mg", "1c", 0.5, 0.5, 0], ["N", "1b", 0, 0, 0.5]], "relaxed_in": "r²SCAN+rVV10", "starting_structure": "a calculated one from the Alexandria database"}, "ground_state": {"method": "r²SCAN+rVV10", "program": "dft", "energy_above_hull_meV_per_atom": 108, "magnetic_order": "none"}, "notes_on_the_results": {"notes": ["The free electrons' plasma energy is 3.46 eV (3.6 across c and 3.1 along c). The plasmon is given for light polarised across c, where the crystal conducts best. That polarisation's ε₁ first rises through zero at 1.32 eV, but with an ε₂ of 14 that is too damped to count as a plasmon. The lowest zero that is sharp, or has little loss, is the plasmon at 10.94 eV. By axis, the lowest plasmons are: none under 8 eV (a zero at 1.32 eV is too damped) across c and 5.07 eV (a zero at 1.11 eV is too damped) along c.", "Up to 8 eV, the mean ε₂ of the transitions between bands has a local peak of 21 at 1.8 eV. For light polarised across c, the ε₂ of the transitions between bands is already over 1 at 0.3 eV, the lowest energy that is looked at, so no onset is given. A clear window, in which it stays under 1 just above the plasmon, is looked for only where the plasmon lies under 5 eV.", "At 633 nm, by axis, ε is 0.74 + 19i across c and −7.3 + 18i along c. Depending on the polarisation, it reflects 52% across c and 61% along c, a contrast of 9 points.", "Between 0.5 and 5 eV, a small sphere of it in water absorbs with its most prominent peak at 3.25 eV, where its cross-section for each volume is 55 μm² per μm³ and ε is −1.9 + 5.2i for the polarisation that absorbs most. By 5 eV that cross-section has risen further, to 78. The sphere's plasmon needs ε₁ near −3.5 and a small ε₂.", "From 5.45 eV to 6.33 eV, ε₁ is negative for one polarisation and positive for another, and that is the widest of several such stretches. But to count as hyperbolic it has to be larger in size than ε₂ in both, and no such range is 0.05 eV wide. Within that stretch it comes nearest at 5.96 eV, where ε is 0.42 + 4.4i across c and −0.75 + 4.0i along c."]}, "run_times": {"this_property": ["r²SCAN+rVV10 single point with independent-particle optics (5 atoms, 432 k-points, 92 bands, k·p interpolation between the k-points): 73 s on 4 vCPUs (Intel Xeon)."]}}